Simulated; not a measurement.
{"formula": "Ti2CrIr", "space_group": "P4/mmm", "property": "magnetic ground state among collinear orders", "method": {"name": "r²SCAN", "program": "dft", "known_error": "On metals of V to Ni other than oxides and halides in our tests, it told rightly whether a magnet has a net moment or is an antiferromagnet in 82 of 96, made strong magnets' net moments 14% too large on average, and gave moments to 13 of 22 that have no magnetic order. Its competing phases and elements may have used any of our builds. Put on one zero, their energies agreed within 0.13 meV per atom in nine of ten, but about one magnetic run in fifty ended in another state."}, "notes": ["The moments are spins alone, and a site's is that within a sphere whose radius is about 0.4 of its atom's shortest bond.", "The values with spin–orbit coupling rest on a further run, with no atom moved and the spins started along c. All the others leave it out.", "Moments that are too large can reverse the polarisation's sign, as they do in iron.", "r²SCAN puts the magnetic metals Cr, Fe and Co too low in energy beside many of their compounds, so one that has been made can seem unstable, most of all where that element is among its competing phases.", "In our tests r²SCAN made most magnetic metals' net moments too large, a few by over half. A weak moment can be several times too large, and even a large one may not be real."], "caution": "Some of these results are doubtful; see the notes after them.", "values": {"magnetic_order": "ferromagnetic", "kind_of_order_is_decided_in_this_method": false, "net_moment_μB_per_formula_unit": 0.86, "magnetisation_T": 0.17, "site_moments_μB": {"Ti": -0.32, "Cr": 1.57, "Ir": 0.03}, "spin_polarisation_at_fermi_level_percent": -66, "with_spin_orbit": {"sizes_of_spin_moments_μB": {"Ti": 0.32, "Cr": 1.56}, "net_spin_moment_μB_per_formula_unit": 0.85}, "without_it_on_the_same_k_points": {"sizes_of_spin_moments_μB": {"Ti": 0.32, "Cr": 1.57}, "net_spin_moment_μB_per_formula_unit": 0.85}, "list_of_orders": [{"order": "spins opposed in none of the Cr–Cr pairs at 3.04 Å and all at 6.22 Å", "energy_meV_per_magnetic_atom": -1.1}, {"order": "spins opposed in none of the Cr–Cr pairs at 3.04 Å and half at 6.22 Å", "energy_meV_per_magnetic_atom": -0.4}, {"order": "parallel spins", "energy_meV_per_magnetic_atom": 0}, {"order": "spins opposed in 1/4 of the Cr–Cr pairs at 3.04 Å and none at 6.22 Å", "energy_meV_per_magnetic_atom": 71}]}, "structure": {"cell": {"a": 3.044, "c": 6.216}, "sites": [["Ti", "2g", 0, 0, 0.2422], ["Cr", "1c", 0.5, 0.5, 0], ["Ir", "1d", 0.5, 0.5, 0.5]], "relaxed_in": "r²SCAN", "starting_structure": "a calculated one from the Open Quantum Materials Database"}, "ground_state": {"method": "r²SCAN", "program": "dft", "energy_above_hull_meV_per_atom": 33}, "notes_on_the_results": {"notes": ["By their coarse meshes of k-points, the list's energies can be several meV off.", "The polarisation is averaged over about 0.1 eV, and is negative since it favours the minority spin.", "Another structure of this formula, one from the Materials Project in space group Fm-3m, lies 26 meV per atom below the crystal.", "The magnetic order is undecided, since the lowest states are too close to rank with confidence. One of them has opposed spins and no net moment, and the values are for another. The opposed moments on Ti are too small to count in the order's name, and over 0.5 μB they would make it ferrimagnetic.", "This is the lowest state found from 15 collinear starts. The list's distances and energies, per Cr, are from rougher runs with fewer k-points, on the structure relaxed from parallel spins. With the two compared states relaxed and with the full k-points, the best other state lies 0.1 meV per Cr higher. The list leaves out further states, from +108 up."]}}